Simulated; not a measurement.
{"formula": "BaGeS2", "space_group": "Pmc2_1", "property": "effective masses", "method": {"name": "r²SCAN+rVV10 without spin–orbit coupling or phonons, as the bare bands' conductivity masses, averaged over each edge's carriers at 300 K", "program": "The DFT code and BoltzTraP2 26.3.1", "known_error": "In our tests against HSE06 with spin–orbit coupling, r²SCAN's mean masses were 8% off for the electrons of 12 semiconductors and 13% off for the holes of nine, which were mostly too light."}, "notes": ["A carrier's mass is the harmonic mean over directions.", "The distance to the next band is the least at one k-point, among the states within 0.1 eV of the edge.", "Coordinates of k are in the reciprocal axes of the conventional cell.", "The remaining notes are on the crystal's structure and ground state.", "The gap in r²SCAN+rVV10 is typically 20 to 30% too narrow, by our tests."], "structure": {"cell": {"a": 4.142, "b": 4.409, "c": 11.375}, "sites": [["Ba", "2a", 0, 0.1956, 0], ["Ge", "2b", 0.5, 0.3881, 0.2334], ["S", "2a", 0, 0.2873, 0.7174], ["S", "2b", 0.5, 0.3089, 0.4294]], "relaxed_in": "r²SCAN+rVV10", "starting_structure": "a calculated one from the Open Quantum Materials Database"}, "values": {"electron_mass_mₑ": 0.51, "electron_masses_by_direction_mₑ": {"along b": 0.43, "along a": 0.52, "along c": 0.59}, "electron_density_of_states_mass_mₑ": 0.53, "effective_density_of_conduction_states_at_300_K_per_cm3": 9.6e+18, "conduction_bottom_at": "zone-boundary point k = (0, 0.5, 0)", "distance_to_the_next_conduction_band_eV": 0.38, "hole_mass_mₑ": 0.7, "hole_masses_by_direction_mₑ": {"along a": 0.35, "along c": 1.2, "along b": 1.6}, "hole_density_of_states_mass_mₑ": 1.3, "effective_density_of_valence_states_at_300_K_per_cm3": 3.8e+19, "valence_top_at": "near k = (0.11, 0.5, 0)", "distance_to_the_next_valence_band_eV": 0.0}, "ground_state": {"method": "r²SCAN+rVV10", "program": "dft", "energy_above_hull_meV_per_atom": 119, "magnetic_order": "none"}, "notes_on_the_results": {"notes": ["The remaining notes are on the crystal's structure and ground state.", "Another structure of this formula, one built by analogy with a form of BaSnS₂, in space group P2_1/c, lies 18 meV per atom below the crystal."]}, "run_times": {"this_property": ["r²SCAN+rVV10 single point with band energies, 2 runs (8 atoms, 50 k-points): 25 s (bands at 1 k-point) and 49 s (bands at 60 k-points) on 4 vCPUs (Intel Xeon).", "r²SCAN+rVV10 single point with band energies, 5 runs (8 atoms, 50 k-points): from 9 s (bands at 228 k-points) to 19 s (bands at 320 k-points) on 16 vCPUs, summing to 61 s.", "BoltzTraP2, band interpolation and Boltzmann transport (8 atoms, 4 bands, 752 irreducible k-points): 38 s on 4 vCPUs (AMD EPYC).", "Together these used 24 vCPU-minutes."]}}